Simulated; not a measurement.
{"formula": "Cs2KLuSb2", "space_group": "Ibam", "property": "Mössbauer parameters", "of": {"nucleus": "121Sb"}, "method": {"name": "r²SCAN+rVV10", "program": "dft", "known_error": "In our tests its isomer shifts missed 16 measured ones by 0.5 mm/s on average, and its quadrupole couplings missed 83 measured ones of various elements, three of them Sb's, by 10% in the median."}, "notes": ["The parameters are for atoms at rest. Velocities are for the γ ray of 37.13 keV. The coupling is eQVzz, for the ground level's tabulated quadrupole moment Q of −543 mb (Stone, IAEA, INDC(NDS)-0833, 2021).", "The isomer shift is against InSb, from the density at the nucleus by a straight line that is fitted to the measured shifts of 16 sites. In our tests that line put InSb itself at +0.47 mm/s, and not at zero. How well it ranks similar crystals hasn't been tested.", "Spin–orbit coupling is left out, which can move the gradients at and beside Lu and Sb. In our tests it moved some heavy elements' by next to nothing, and Bi's in Bi₂Se₃ by over half.", "The remaining notes are on the crystal's structure and ground state.", "The gap in r²SCAN+rVV10 is typically 20 to 30% too narrow, by our tests."], "values": {"sites": {"Sb": {"isomer_shift_mm_per_s": 1.24, "quadrupole_coupling_mm_per_s": -2.59, "Vzz_1e21_V_per_m2": 5.92, "asymmetry": 0.29, "Vzz_axis": "at 83° to its shortest bond (to Lu)"}}}, "structure": {"cell": {"a": 8.024, "b": 17.225, "c": 7.553}, "sites": [["Cs", "8j", 0.2283, 0.1795, 0], ["K", "4a", 0, 0, 0.25], ["Lu", "4b", 0.5, 0, 0.25], ["Sb", "8j", 0.2002, 0.4034, 0]], "relaxed_in": "r²SCAN+rVV10", "starting_structure": "a guess, made by putting other elements into another crystal's structure, and relaxing or resizing it with learned potentials"}, "ground_state": {"method": "r²SCAN+rVV10", "program": "dft", "energy_above_hull_meV_per_atom": 0, "magnetic_order": "none"}, "notes_on_the_results": {"notes": ["By Löwdin's projections, Sb's valence shell holds 1.59 s and 4.18 p electrons, of which the p orbital along the axis of Vzz holds 1.38 electrons, and the two across it 1.40 each on average. These counts move charge from anions to cations, so they compare only between sites with like neighbours, and to about 0.03 electron. In our tests an imbalance of under 0.2 electron followed the gradient poorly. In a few test crystals an s electron was worth about −19 mm/s of shift, and a p electron +1."]}, "run_times": {"this_property": ["r²SCAN+rVV10 single point with electric field gradients (12 atoms, 75 k-points): 63 s on 4 vCPUs (Intel Xeon).", "r²SCAN+rVV10 single point (12 atoms, 75 k-points): 83 s on 4 vCPUs (Intel Xeon).", "Together these used 9.7 vCPU-minutes."]}}